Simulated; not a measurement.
{"formula": "Zn3Cr4PaO12", "space_group": "Im-3", "property": "Bader charges", "method": {"name": "r²SCAN+U (U = 1 eV on Cr), with Bader's analysis of the density", "program": "our DFT code", "known_error": "In our tests on over 100 crystals, our DFT code's and VASP's mean charges of an element differed by 0.01 e in the median, and by about 0.3 e at most, in perchlorates, where our DFT code's match a calculation with all the electrons."}, "notes": ["A Bader charge is not an oxidation state: in a salt it's usually smaller, and in an alloy it also counts how the atoms share the space.", "Our own script averages the atoms' charges, and gives any maximum of the density on a bond between two like atoms of a non-metal or metalloid to those atoms.", "Electrons between the atoms, as in an electride, count as an atom's unless the density has a maximum there.", "The values leave out spin–orbit coupling.", "The remaining notes are on the crystal's structure and ground state.", "Few compounds of Pa have been made, so a missing competing phase is likelier than usual.", "r²SCAN+U can choose the wrong magnetic order, or give one to a crystal that really has none."], "caution": "The crystal's structure or ground state is in some doubt; see the notes after the results.", "values": {"mean_charges_e": {"Zn": 1.36, "Cr": 1.93, "Pa": 2.91, "O": -1.23}, "mean_basin_volumes_Å3": {"Zn": 9.7, "Cr": 7.1, "Pa": 14.5, "O": 10.7}}, "structure": {"cell": {"a": 7.372}, "sites": [["Zn", "6b", 0, 0.5, 0.5], ["Cr", "8c", 0.25, 0.25, 0.25], ["Pa", "2a", 0, 0, 0], ["O", "24g", 0, 0.1764, 0.2909]], "relaxed_in": "r²SCAN+U (U = 1 eV on Cr)", "starting_structure": "a calculated one from the Alexandria database"}, "ground_state": {"method": "r²SCAN+U", "program": "our DFT code", "energy_above_hull_meV_per_atom": 142, "magnetic_order": "antiferromagnetic", "kind_of_order_is_decided_in_this_method": false}, "notes_on_the_results": {"notes": ["The remaining notes are on the crystal's structure and ground state.", "The magnetic order is undecided, since the lowest states are too close to rank with confidence.", "In its magnetic order, a distortion strains the crystal by up to 0.5%, which is averaged out in the structure that is given.", "The ground state's Fermi level lies about 0.3 eV below a gap of about 1.2 eV, with 1 hole between them for every 20 atoms.", "The crystal comes out as a metal with its U, which suits insulators: a U favours moments, and an order of charges or orbitals that would open a gap can be missed."]}, "run_times": {"this_property": ["Our DFT code, r²SCAN+U single point with Bader charges (20 atoms, 500 k-points, spin-polarised): 89 s on 16 vCPUs (Intel Xeon)."]}}